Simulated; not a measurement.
{"material": "amorphous HfSiO₄", "defect": "interstitial Ni", "method": "These results are calculated by density functional theory, in the hybrid HSE06 unless a key names another functional. The film is modelled by 6 periodic cells, with no surface, which were chosen from 8 for a low energy, a wide gap and few dangling bonds. First the learned potential PET-MAD-S 1.6 quenched them from the melt at about 70 K/ps, with springs to keep hot anions from pairing. r²SCAN then aged each by keeping whichever of over 100 local disturbances lowered it, and r²SCAN+rVV10 relaxed it to zero stress. Plain r²SCAN then relaxed its atoms once more. Each site is a random hollow of a cell. The film only relaxes about the defect, and isn't melted or annealed with it, so an impurity that was there during growth may be bonded otherwise. The search can move the defect by a bond or more, and to another place at each charge. Our plane-wave PAW DFT code relaxed each charge at fixed volume and spin, first in r²SCAN (500 eV) from distorted starts and from the neighbouring charges' structures, and then in HSE06 (450 eV) from the best of those, at Γ. Spin–orbit coupling and zero-point motion are left out. Charged cells have Kumagai and Oba's correction, and vertical levels that of Gake et al., both in our own code, with the film's dielectric constants from perturbation theory in r²SCAN, at Γ in one to three of its cells.", "known_error": "In our tests, mostly on vacancies, H and main-group guests in oxides and nitrides, a site's thermodynamic level in HSE06 moved by 0.05 eV in VASP at the same structures (root mean square), by 0.2 in a cell four times as large, and by 0.2 with 60% more starts, which moved a mean of six sites by 0.1. Most hardly moved, and a few by 1 eV or more. Those starts moved HSE06's vertical levels by 0.4 eV, and formation energies in both HSE06 and r²SCAN by 0.2, apart from two sites in Si₃N₄. Where we compared them, HSE06's gaps of such cells lay from about 1.5 eV under measured ones (SiO₂ and AlN) to about 1 over (Nb₂O₅), so whether a level near an edge is in a real film's gap isn't settled.", "check_against_measurements": "In HSE06, eleven vertical levels in amorphous oxides were 0.9 eV from measured absorption, photoemission and detrapping energies (root mean square), which misses our bar of 0.6, though an absorption also has the attraction that these leave out. The error in a change was 1.2 eV, against 2.1 for predicting none. HSE06's thermodynamic levels in two silicate glasses failed against redox potentials in melts: under 80% of pairs were in order, and changes were worse than predicting none. A melt compensates each charge and these cells don't, and the errors follow the defect's charge, by about 1 eV for each unit.", "definitions": "A level is the Fermi level at which two relaxed charges are equal in energy, whatever barrier lies between them. A vertical level keeps the atoms of its first charge, and has no attraction between electron and hole. Each method's edges are its own highest filled and lowest empty levels of the same cell with nothing added. They can be tail states, and they and the film's own traps can lie on the miscoordinated atoms that a fast quench leaves. U is the level at which a charge gains an electron less that at which it loses one. It is given only at sites where every carrier is on or beside the defect, and the spin on the Ni changes in both steps with no bond between anions made or broken, so its mean needn't be the difference of the mean levels. A carrier counts as spread if under about half of it lies in a sphere of 15 atoms' volume. So small a cell can't hold a shallow, hydrogen-like state. A state with no unpaired electron is spin-restricted. Each method has its own state of each charge, which is the lowest that it found, except that one with a spread carrier has to be 0.7 eV lower to count, and one with a carrier trapped elsewhere 0.5 eV. Charges that weren't tried can be lower, as the film itself can trap further carriers. A bond is any contact within 0.45 Å of the covalent radii's sum that no third atom bridges at over 80°. Formation energies have the Fermi level at the method's own valence edge, and exchange atoms with fcc Ni. They leave out what the glass itself gained, where undoing the defect shows a gain. If the Ni held all the change, its formal valence would be the charge. An atom's spin or share is that in its Voronoi cell.", "charges_tried": ["+3", "+2", "+1", "0"], "charges_left_out_as_too_large_for_the_cell": ["+4"], "site": "5 of 6", "place_angstrom": [2.31, 2.04, 0.87], "the_host_cells_atoms_by_number_of_bonds_in_r2scan": {"Hf": {"5": 5, "6": 9, "7": 4}, "O": {"2": 40, "3": 29, "4": 3}, "Si": {"4": 18}}, "structure_before_relaxing_made_from_the_r2scan_host": {"lattice_angstrom": [[11.917, 0.089, -0.048], [0.1, 10.959, -0.023], [-0.044, -0.022, 11.707]], "positions_angstrom": {"Hf1": [8.77, 1.28, 11.3], "Hf2": [3.52, 7.93, 1.06], "Hf3": [5.63, 10.28, 0.23], "Hf4": [7.26, 10.35, 9.0], "Hf5": [11.68, 1.98, 4.82], "Hf6": [3.83, 9.63, 4.35], "Hf7": [6.43, 8.06, 6.2], "Hf8": [4.87, 8.41, 9.19], "Hf9": [7.52, 6.52, 8.94], "Hf10": [10.15, 3.34, 2.2], "Hf11": [7.11, 8.44, 2.9], "Hf12": [7.24, 3.29, 9.19], "Hf13": [11.33, 5.19, 5.19], "Hf14": [0.29, 3.2, 10.49], "Hf15": [1.76, 10.79, 9.39], "Hf16": [8.92, 8.49, 11.28], "Hf17": [0.06, 0.48, 0.44], "Hf18": [10.35, 4.05, 7.98], "O19": [3.36, 3.97, 8.41], "O20": [3.06, 6.53, 9.05], "O21": [10.43, 0.71, 10.25], "O22": [10.52, 1.32, 3.08], "O23": [12.01, 10.23, 8.63], "O24": [5.75, 6.94, 8.07], "O25": [9.33, 9.65, 9.22], "O26": [10.73, 4.71, 10.14], "O27": [1.11, 6.04, 4.98], "O28": [8.04, 8.33, 4.79], "O29": [8.25, 10.84, 2.82], "O30": [1.53, 7.56, 7.08], "O31": [10.36, 8.79, 5.96], "O32": [9.82, 6.41, 4.9], "O33": [5.85, 2.89, 10.71], "O34": [8.52, 4.91, 8.46], "O35": [10.9, 3.3, 6.06], "O36": [6.68, 6.6, 2.67], "O37": [0.69, 7.6, 9.62], "O38": [2.1, 0.93, 7.92], "O39": [6.04, 6.36, 5.38], "O40": [10.88, 8.17, 11.49], "O41": [10.05, 0.55, 7.5], "O42": [5.52, 9.01, 1.8], "O43": [1.62, 1.9, 5.44], "O44": [7.21, 8.32, 9.88], "O45": [6.12, 0.85, 1.35], "O46": [4.07, 4.96, 10.86], "O47": [11.17, 2.48, 0.46], "O48": [8.79, 6.39, 10.75], "O49": [5.72, 9.12, 4.58], "O50": [7.51, 0.25, 7.24], "O51": [1.34, 0.48, 1.91], "O52": [11.59, 3.72, 3.56], "O53": [8.39, 8.41, 1.4], "O54": [8.7, 1.75, 5.4], "O55": [8.72, 2.66, 7.79], "O56": [5.89, 9.38, 7.68], "O57": [8.45, 2.06, 1.49], "O58": [3.17, 10.62, 5.87], "O59": [5.26, 4.59, 3.55], "O60": [1.71, 7.49, 0.34], "O61": [3.64, 10.64, 0.53], "O62": [10.53, 9.63, 3.43], "O63": [11.61, 11.06, 5.31], "O64": [3.98, 2.03, 6.62], "O65": [7.8, 10.4, 11.31], "O66": [11.17, 5.58, 7.12], "O67": [5.84, 3.29, 7.88], "O68": [8.3, 7.44, 7.07], "O69": [1.64, 4.57, 10.28], "O70": [4.63, 8.21, 11.17], "O71": [11.74, 2.81, 8.69], "O72": [3.7, 0.37, 3.22], "O73": [0.91, 9.76, 11.18], "O74": [3.19, 7.84, 5.03], "O75": [5.96, 4.7, 0.99], "O76": [5.39, 10.35, 9.91], "O77": [4.39, 4.5, 6.05], "O78": [10.21, 10.81, 1.0], "O79": [7.63, 1.3, 9.68], "O80": [8.87, 3.71, 3.67], "O81": [2.84, 9.01, 8.9], "O82": [6.82, 2.05, 3.62], "O83": [2.78, 9.19, 2.49], "O84": [6.51, 5.19, 10.09], "O85": [8.66, 3.46, 10.85], "O86": [9.91, 4.9, 1.0], "O87": [6.94, 3.88, 5.46], "O88": [0.75, 8.63, 4.77], "O89": [1.23, 1.33, 10.74], "O90": [4.13, 6.35, 1.94], "Si91": [8.7, 1.27, 6.96], "Si92": [7.29, 1.24, 2.34], "Si93": [7.84, 2.89, 4.58], "Si94": [0.51, 8.15, 11.15], "Si95": [2.66, 1.13, 6.41], "Si96": [5.55, 4.38, 11.16], "Si97": [5.65, 4.84, 5.11], "Si98": [10.5, 10.73, 8.84], "Si99": [9.23, 7.66, 5.71], "Si100": [9.9, 10.86, 2.62], "Si101": [9.46, 4.92, 11.15], "Si102": [11.31, 9.56, 4.89], "Si103": [1.93, 7.63, 8.61], "Si104": [4.38, 3.44, 7.26], "Si105": [5.5, 5.56, 2.29], "Si106": [2.92, 10.8, 1.99], "Si107": [3.04, 4.97, 9.63], "Si108": [1.69, 7.47, 5.45], "Ni109": [2.31, 2.04, 0.87]}}, "gap_in_hse06_ev": 5.92, "gap_in_r2scan_ev": 4.71, "levels": [{"charges": "+3/+2", "above_valence_edge_in_hse06_ev": -0.11, "below_conduction_edge_in_hse06_ev": 6.03, "above_valence_edge_in_r2scan_ev": -0.47, "notes_on_hse06": ["Here it lies below the valence edge, so charge +3 is at best metastable."]}, {"charges": "+2/+1", "above_valence_edge_in_hse06_ev": 2.88, "below_conduction_edge_in_hse06_ev": 3.04, "above_valence_edge_in_r2scan_ev": 2.04}, {"charges": "+1/0", "above_valence_edge_in_hse06_ev": 4.41, "below_conduction_edge_in_hse06_ev": 1.51, "above_valence_edge_in_r2scan_ev": 3.06}], "vertical_levels": [{"from_charge": "+3", "to_charge": "+2", "above_valence_edge_in_hse06_ev": 1.32, "below_conduction_edge_in_hse06_ev": 4.6}, {"from_charge": "+2", "to_charge": "+1", "above_valence_edge_in_hse06_ev": 4.41, "below_conduction_edge_in_hse06_ev": 1.51}, {"from_charge": "+1", "to_charge": "+2", "above_valence_edge_in_hse06_ev": 1.43, "below_conduction_edge_in_hse06_ev": 4.49}, {"from_charge": "0", "to_charge": "+1", "above_valence_edge_in_hse06_ev": 2.46, "below_conduction_edge_in_hse06_ev": 3.46}], "u_by_charge_in_hse06_ev": {"+2": 2.99, "+1": 1.53}, "states_in_hse06": [{"charge": "+3", "unpaired_electrons": 3, "carriers": "on or beside the defect", "formation_energy_in_r2scan_ev": -2.75, "correction_included_in_hse06_ev": 1.91, "bonds_of_the_added_Ni": "O at 1.78, O at 1.83, O at 1.92, O at 1.93 Å", "atoms_with_most_spin": [{"atom": "Ni109", "spin": 2.15}, {"atom": "O61", "spin": 0.32, "from_the_added_atom_angstrom": 1.8, "bonds": "Si at 1.66, Ni at 1.78 Å"}, {"atom": "O76", "spin": 0.17, "from_the_added_atom_angstrom": 1.9, "bonds": "Ni at 1.93, Hf at 2.12, Hf at 2.14, Hf at 2.69 Å"}, {"atom": "O33", "spin": 0.15, "from_the_added_atom_angstrom": 1.8, "bonds": "Si at 1.63, Ni at 1.83, Hf at 2.51 Å"}], "unpaired_electrons_tried_in_either_method": [1, 3], "starts": {"HSE06": 1, "r²SCAN": 20}, "largest_force_ev_per_angstrom": 0.048, "relaxed_positions_of_atoms_that_moved_over_0.15_angstrom": {"Hf1": [8.99, 1.37, 11.28], "Hf3": [6.32, 9.52, 0.3], "Hf6": [3.95, 9.74, 4.16], "Hf11": [7.1, 8.39, 3.11], "Hf15": [1.66, 10.79, 9.26], "Hf16": [9.11, 8.52, 11.24], "O21": [10.47, 0.49, 10.2], "O23": [11.97, 10.09, 8.5], "O25": [9.3, 9.45, 9.2], "O28": [8.04, 8.32, 4.96], "O30": [1.77, 7.59, 6.99], "O33": [5.58, 2.83, 10.9], "O38": [2.07, 0.84, 7.77], "O41": [9.89, 0.44, 7.53], "O42": [5.46, 9.02, 2.06], "O44": [7.01, 8.37, 10.14], "O45": [6.22, 0.55, 1.18], "O47": [10.98, 2.36, 0.32], "O50": [7.37, 0.31, 7.35], "O51": [1.37, 0.76, 1.85], "O53": [7.93, 8.5, 1.17], "O54": [8.55, 1.67, 5.4], "O56": [5.81, 9.39, 7.94], "O58": [3.31, 10.67, 5.72], "O61": [3.66, 11.48, 0.41], "O63": [11.48, 11.12, 5.37], "O65": [8.11, 10.4, 11.23], "O67": [5.76, 3.22, 8.04], "O68": [8.27, 7.46, 7.22], "O70": [4.64, 8.31, 11.32], "O72": [3.8, 0.57, 3.17], "O74": [3.13, 7.98, 4.69], "O76": [5.56, 10.65, 10.35], "O77": [4.42, 4.59, 6.2], "O78": [10.32, 10.71, 1.06], "O80": [8.74, 3.63, 3.62], "O82": [6.74, 1.94, 3.52], "O83": [2.84, 9.53, 2.18], "O84": [6.54, 5.06, 10.17], "Si93": [7.71, 2.79, 4.53], "Si98": [10.46, 10.55, 8.78], "Si106": [3.0, 11.18, 1.9], "Si108": [1.72, 7.57, 5.34], "Ni109": [5.07, 1.21, -0.21]}}, {"charge": "+2", "unpaired_electrons": 2, "carriers": "on or beside the defect", "lowest_of_the_charges_tried_at_fermi_levels": "below 2.88 eV", "formation_energy_in_r2scan_ev": -3.22, "correction_included_in_hse06_ev": 0.97, "bonds_of_the_added_Ni": "O at 1.92, O at 1.93, O at 2.03, O at 2.12 Å", "atoms_with_most_spin": [{"atom": "Ni109", "spin": 1.81}], "unpaired_electrons_tried_in_either_method": [0, 2], "starts": {"HSE06": 1, "r²SCAN": 15}, "largest_force_ev_per_angstrom": 0.028, "relaxed_positions_of_atoms_that_moved_over_0.15_angstrom": {"Hf1": [8.97, 1.37, 11.26], "Hf3": [6.23, 9.62, 0.28], "Hf6": [3.91, 9.69, 4.21], "Hf11": [7.05, 8.37, 3.06], "Hf16": [9.06, 8.53, 11.23], "O21": [10.49, 0.55, 10.19], "O23": [11.99, 10.13, 8.49], "O25": [9.34, 9.5, 9.18], "O30": [1.7, 7.57, 7.04], "O33": [5.7, 2.84, 10.81], "O42": [5.4, 8.97, 2.03], "O44": [7.13, 8.37, 10.08], "O45": [6.23, 0.57, 1.18], "O47": [11.02, 2.38, 0.34], "O50": [7.4, 0.35, 7.3], "O51": [1.46, 0.66, 1.8], "O53": [7.87, 8.55, 1.15], "O56": [5.89, 9.41, 7.83], "O58": [3.27, 10.66, 5.74], "O61": [3.79, 10.92, 0.41], "O65": [8.09, 10.43, 11.21], "O72": [3.82, 0.46, 3.14], "O74": [3.17, 7.91, 4.83], "O76": [5.55, 10.49, 10.18], "O82": [6.77, 1.94, 3.5], "O83": [2.78, 9.36, 2.33], "Si93": [7.73, 2.8, 4.51], "Si106": [3.05, 10.97, 1.86], "Ni109": [4.98, 1.21, -0.28]}}, {"charge": "+1", "unpaired_electrons": 1, "carriers": "on or beside the defect", "lowest_of_the_charges_tried_at_fermi_levels": "above 2.88 eV and below 4.41 eV", "formation_energy_in_r2scan_ev": -1.18, "correction_included_in_hse06_ev": 0.32, "bonds_of_the_added_Ni": "O at 1.91, O at 2.00, O at 2.06 Å", "atoms_with_most_spin": [{"atom": "Ni109", "spin": 0.98}], "other_minima": [{"uncorrected_energy_over_this_in_hse06_ev": 0.07, "unpaired_electrons": 1}], "unpaired_electrons_tried_in_either_method": [1, 3], "starts": {"HSE06": 2, "r²SCAN": 15}, "largest_force_ev_per_angstrom": 0.04, "relaxed_positions_of_atoms_that_moved_over_0.15_angstrom": {"Hf3": [5.95, 9.9, 0.3], "Hf6": [3.88, 9.65, 4.19], "Hf11": [6.97, 8.41, 3.0], "O42": [5.26, 8.96, 2.06], "O45": [6.21, 0.64, 1.41], "O47": [11.06, 2.41, 0.36], "O51": [1.5, 0.69, 1.71], "O53": [7.74, 8.65, 1.13], "O61": [3.94, 10.87, 0.49], "O65": [7.93, 10.48, 11.21], "O74": [3.17, 7.87, 4.85], "O76": [5.47, 10.28, 10.02], "O83": [2.71, 9.35, 2.31], "Si106": [3.06, 10.95, 1.86], "Ni109": [4.95, 1.5, 0.02]}}, {"charge": "0", "unpaired_electrons": 0, "carriers": "on or beside the defect", "lowest_of_the_charges_tried_at_fermi_levels": "above 4.41 eV", "formation_energy_in_r2scan_ev": 1.89, "bonds_of_the_added_Ni": "O at 1.81, O at 1.83, Hf at 2.82 Å", "other_minima": [{"uncorrected_energy_over_this_in_hse06_ev": 0.41, "unpaired_electrons": 2, "carriers": "some trapped elsewhere in the film"}], "unpaired_electrons_tried_in_either_method": [0, 2], "starts": {"HSE06": 2, "r²SCAN": 19}, "largest_force_ev_per_angstrom": 0.019, "relaxed_positions_of_atoms_that_moved_over_0.15_angstrom": {"Hf1": [8.57, 1.25, 11.36], "O29": [8.36, 10.82, 2.98], "O33": [5.7, 2.95, 10.64], "O45": [6.15, 0.59, 1.65], "O61": [3.61, 10.48, 0.53], "Si92": [7.37, 1.17, 2.5], "Ni109": [5.93, 1.8, 0.29]}}]}